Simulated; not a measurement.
{"formula": "CaAl2O4", "space_group": "P2_1/c", "property": "effective masses", "method": {"name": "r²SCAN without spin–orbit coupling or phonons, as the bare bands' conductivity masses, averaged over each edge's carriers at 300 K", "program": "The DFT code and BoltzTraP2 26.3.1", "known_error": "We have no test on bands as narrow as its holes', whose masses depend strongly on the functional, and whose real carriers often hop as small polarons, while in our tests the electrons' masses of 12 semiconductors were 8% off HSE06's."}, "notes": ["A carrier's mass is the harmonic mean over directions.", "The distance to the next band is the least at one k-point, among the states within 0.1 eV of the edge.", "A density-of-states mass gives the effective density of states at 300 K, and can lie under the conductivity mass where a band isn't parabolic.", "Values are capped at 50 mₑ. A heavier mass is only rough, and the interpolation's noise can make it far too light.", "Coordinates of k are in the reciprocal axes of the conventional cell.", "The remaining notes are on the crystal's structure and ground state.", "The measured crystal that matches it was made under high pressure, and may be only metastable at normal pressure.", "A real form can lie above another if it is made at high pressure or temperature. DFT can also misrank two forms, as r²SCAN puts rutile above anatase, and hcp Co above bcc.", "The gap in r²SCAN is typically 20 to 30% too narrow, by our tests."], "caution": "Some of these results are doubtful; see the notes after them.", "structure": {"cell": {"a": 7.937, "b": 8.604, "c": 10.274, "beta": 94.99}, "sites": [["Ca", "4e", 0.0008, 0.2141, 0.128], ["Ca", "4e", 0.4653, 0.2413, 0.1461], ["Al", "4e", 0.1787, 0.5559, 0.1388], ["Al", "4e", 0.2255, 0.0591, 0.3682], ["Al", "4e", 0.2934, 0.6081, 0.6162], ["Al", "4e", 0.304, 0.0976, 0.8901], ["O", "4e", 0.0212, 0.5156, 0.8301], ["O", "4e", 0.151, 0.7424, 0.0726], ["O", "4e", 0.2147, 0.0654, 0.0393], ["O", "4e", 0.23, 0.2442, 0.2921], ["O", "4e", 0.2712, 0.0777, 0.5376], ["O", "4e", 0.2844, 0.5752, 0.2974], ["O", "4e", 0.3495, 0.5665, 0.7824], ["O", "4e", 0.4886, 0.6578, 0.5612]], "relaxed_in": "r²SCAN", "starting_structure": "a measured one from the Crystallography Open Database"}, "values": {"electron_mass_mₑ": 0.44, "electron_masses_by_direction_mₑ": {"at 32° from c": 0.43, "along b": 0.43, "at 32° from the normal to the bc plane": 0.46}, "electron_density_of_states_mass_mₑ": 0.43, "effective_density_of_conduction_states_at_300_K_per_cm3": 7.2e+18, "conduction_bottom_at": "Γ", "distance_to_the_next_conduction_band_eV": 1.5, "hole_mass_mₑ": 42, "hole_masses_by_direction_mₑ": {"along b": 21, "at 34° from the normal to the bc plane": 49, "at 34° from c": "over 50"}, "hole_density_of_states_mass_mₑ": 23, "effective_density_of_valence_states_at_300_K_per_cm3": 2.7e+21, "valence_top_at": "zone-boundary point k = (0.5, 0.5, −0.5)", "distance_to_the_next_valence_band_eV": 0.0}, "ground_state": {"method": "r²SCAN", "program": "dft", "energy_above_hull_meV_per_atom": 10, "magnetic_order": "none"}, "notes_on_the_results": {"notes": ["Holes, whose edge lies at the zone-boundary point k = (0.5, 0.5, −0.5): 21.4 mₑ along b, 49.3 at 34° from the normal to the bc plane and 260 at 34° from c, with a harmonic mean of 42.3. Their density-of-states mass, with all bands and valleys, is 22.5 mₑ. Two bands meet at the edge.", "A check of the slopes at some points suggests that the interpolation makes the holes about 8% too heavy.", "The remaining notes are on the crystal's structure and ground state.", "The crystal lies 10 meV per atom above another structure of this formula, one from the Materials Project in space group P2_1/m."]}, "run_times": {"this_property": ["r²SCAN single point with band energies, 7 runs (56 atoms, 18 k-points): from 12 s (bands at 1 k-point) to 95 s (bands at 320 k-points) on 16 vCPUs (AMD EPYC), summing to 6.3 min.", "BoltzTraP2, band interpolation and Boltzmann transport (56 atoms, 16 bands, 283 irreducible k-points): 9 s on 4 vCPUs (Intel Xeon).", "Together these used 1.7 vCPU-hours."]}}